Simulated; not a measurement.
{"formula": "CaLa3Ti4O12", "space_group": "Pm", "property": "dielectric response", "method": {"name": "PBEsol+U (U = 4 eV on Ti) perturbation theory, at 0 K, in its magnetic order", "program": "dft", "known_error": "In our tests of PBEsol on magnetic insulators, nearly all with a U, the electronic permittivity was typically 17% above the measured one (17 crystals, whose mean errors ran from 5 to 40%), and the static one typically 15% off, mostly too high, and at worst by about 43% (19, many measured at room temperature)."}, "notes": ["The indices and the reflectance, at normal incidence, hold well below the gap and above the vibrations, and the polarisability is by Clausius and Mossotti's relation. A single permittivity is a mean over directions, and the single index and the reflectance follow from the mean electronic permittivity. The principal indices are listed lowest first, and the birefringence is their spread.", "Tensors have x along a and y in the plane of a and b.", "The listed frequencies are harmonic, at Γ and transverse, with each degenerate set given once. Stability away from Γ wasn't calculated.", "The static permittivity is for a cell that keeps its shape, so it leaves out any part from a piezoelectric strain.", "The remaining notes are on the crystal's structure and ground state.", "r²SCAN+U can choose the wrong magnetic order, or give one to a crystal that really has none.", "A U can give moments to a compound with one d electron that really has none, as it does the metal SrVO₃, and VO₂, whose ions really pair."], "caution": "Some of these results are doubtful; see the notes after them.", "structure": {"cell": {"a": 5.592, "b": 7.818, "c": 5.597, "beta": 90.84}, "sites": [["Ca", "1a", 0.0081, 0, 0.0062], ["La", "1a", 0.489, 0, 0.5035], ["La", "1b", 0.4983, 0.5, 0.4173], ["La", "1b", 0.9847, 0.5, 0.9208], ["Ti", "2c", 0.4943, 0.2453, 0.9602], ["Ti", "2c", 0.9935, 0.2445, 0.4598], ["O", "1a", 0.5824, 0, 0.9581], ["O", "1a", 0.92, 0, 0.43], ["O", "1b", 0.071, 0.5, 0.48], ["O", "1b", 0.4185, 0.5, 0.9604], ["O", "2c", 0.1968, 0.2042, 0.7459], ["O", "2c", 0.2834, 0.2123, 0.2528], ["O", "2c", 0.7063, 0.2905, 0.6684], ["O", "2c", 0.786, 0.2957, 0.1793]], "relaxed_in": "r²SCAN+U (U = 1.4 eV on Ti)", "starting_structure": "a guess, made by putting other elements into another crystal's structure, and relaxing or resizing it with learned potentials"}, "values": {"static_permittivity": 28.0, "electronic_permittivity": 5.62, "ionic_permittivity": 22.4, "refractive_index": 2.37, "principal_refractive_indices": [2.361, 2.369, 2.384], "birefringence": 0.023, "reflectance_below_the_gap": 0.165, "electronic_polarisability_Å3_per_formula_unit": 35.4, "static_permittivity_tensor": [[29.8, 0, -0.2], [0, 28.4, 0], [-0.2, 0, 25.9]], "electronic_permittivity_tensor": [[5.68, 0, 0.02], [0, 5.61, 0], [0.02, 0, 5.58]], "born_charges_e": [{"site": "Ca", "mean": 2.57, "tensor": [[2.51, -0.08, 0.1], [-0.12, 2.48, -0.08], [0.05, -0.05, 2.73]]}, {"site": "La1", "mean": 4.34, "tensor": [[4.17, -0.11, 0.11], [-0.12, 4.0, -0.09], [0.1, -0.07, 4.85]]}, {"site": "La2", "mean": 4.33, "tensor": [[4.46, 0.11, -0.26], [0.17, 4.43, -0.23], [-0.18, -0.26, 4.1]]}, {"site": "La3", "mean": 4.25, "tensor": [[4.52, 0.05, -0.14], [0.11, 4.09, -0.17], [-0.29, -0.25, 4.12]]}, {"site": "Ti1", "mean": 3.72, "tensor": [[3.32, -0.08, 0.04], [0.21, 4.47, -0.4], [0.09, -0.27, 3.36]]}, {"site": "Ti2", "mean": 3.71, "tensor": [[3.34, -0.1, 0.31], [0.08, 3.36, 0.3], [0.34, 0.32, 4.42]]}, {"site": "Ti3", "mean": 3.71, "tensor": [[4.61, 0.48, 0.24], [0.36, 3.37, -0.15], [0, -0.1, 3.16]]}, {"site": "Ti4", "mean": 5.72, "tensor": [[5.93, 0.13, -0.17], [-0.1, 5.73, 0.03], [-0.4, -0.02, 5.5]]}, {"site": "O1", "mean": -2.69, "tensor": [[-2.51, 0.01, 0.22], [-0.08, -3.32, 0.18], [0.23, 0.11, -2.24]]}, {"site": "O2", "mean": -2.6, "tensor": [[-2.12, 0.06, -0.18], [-0.11, -3.71, 0.17], [-0.18, 0.04, -1.97]]}, {"site": "O3", "mean": -2.57, "tensor": [[-3.6, -0.18, -0.1], [-0.12, -2.13, 0.22], [-0.05, 0.24, -1.98]]}, {"site": "O4", "mean": -2.63, "tensor": [[-3.89, -0.3, -0.2], [-0.22, -1.96, 0.16], [-0.17, 0.15, -2.04]]}, {"site": "O5", "mean": -2.69, "tensor": [[-2.43, -0.06, -0.05], [-0.17, -2.18, -0.14], [-0.16, -0.32, -3.46]]}, {"site": "O6", "mean": -2.74, "tensor": [[-2.26, -0.1, 0.18], [-0.18, -2.28, 0.06], [0.22, 0.11, -3.68]]}, {"site": "O7", "mean": -2.77, "tensor": [[-2.14, 0.15, 0.16], [0.27, -3.64, -0.16], [0.2, -0.07, -2.54]]}, {"site": "O8", "mean": -2.72, "tensor": [[-1.99, 0.31, 0.45], [0.41, -3.98, -0.27], [0.47, -0.17, -2.18]]}, {"site": "O9", "mean": -2.74, "tensor": [[-2.08, -0.28, 0.09], [-0.33, -2.24, 0.02], [0.29, 0.03, -3.89]]}, {"site": "O10", "mean": -2.67, "tensor": [[-2.31, -0.34, -0.4], [-0.34, -2.13, -0.15], [-0.26, -0.28, -3.57]]}, {"site": "O11", "mean": -2.73, "tensor": [[-3.59, -0.27, -0.22], [-0.18, -2.28, -0.21], [-0.09, -0.19, -2.31]]}, {"site": "O12", "mean": -2.79, "tensor": [[-3.94, -0.45, -0.19], [-0.33, -2.07, -0.3], [-0.23, -0.31, -2.36]]}], "infrared_active_frequencies_cm-1": [70, 74, 85, 86, 87, 93, 94, 100, 101, 107, 111, 121, 124, 128, 131, 134, 141, 150, 156, 159, 164, 165, 167, 169, 171, 171, 178, 184, 190, 191, 193, 194, 196, 213, 221, 223, 230, 233, 236, 237, 239, 239, 252, 253, 258, 261, 262, 264, 269, 277, 286, 286, 288, 291, 303, 305, 305, 312, 314, 315, 315, 319, 322, 325, 330, 333, 335, 336, 337, 342, 347, 349, 351, 359, 367, 370, 375, 379, 390, 403, 406, 410, 413, 417, 426, 429, 439, 456, 465, 469, 473, 475, 480, 485, 487, 496, 498, 501, 504, 505, 509, 510, 513, 518, 527, 529, 535, 537, 538, 538, 637, 638, 669, 671, 675, 687, 698], "permittivity_that_each_adds": [0.0, 0.12, 0.01, 0.0, 0.04, 0.13, 0.2, 0.31, 0.09, 0.03, 0.06, 0.19, 0.01, 0.18, 0.1, 0.03, 0.16, 2.64, 0.31, 1.53, 0.16, 3.1, 0.01, 0.04, 0.41, 0.08, 0.04, 0.01, 0.14, 0.18, 0.01, 1.7, 0.31, 0.15, 0.04, 0.02, 0.0, 0.0, 0.11, 0.04, 0.02, 0.01, 0.06, 0.04, 0.0, 0.03, 0.03, 0.0, 0.0, 0.0, 0.55, 0.0, 0.24, 0.58, 0.42, 0.08, 0.27, 0.18, 0.03, 0.65, 0.01, 0.12, 0.25, 0.27, 0.28, 0.71, 0.19, 0.76, 0.14, 1.09, 0.02, 0.11, 0.0, 0.0, 0.19, 0.16, 0.47, 0.0, 0.01, 0.0, 0.0, 0.03, 0.0, 0.02, 0.04, 0.03, 0.1, 0.0, 0.02, 0.0, 0.07, 0.02, 0.0, 0.01, 0.0, 0.02, 0.04, 0.0, 0.0, 0.0, 0.01, 0.11, 0.34, 0.34, 0.15, 0.09, 0.1, 0.12, 0.0, 0.0, 0.0, 0.02, 0.01, 0.0, 0.0, 0.0, 0.0], "other_optical_frequencies_cm-1": [], "highest_polar_longitudinal_frequency_cm-1": 698}, "ground_state": {"method": "r²SCAN+U", "program": "dft", "energy_above_hull_meV_per_atom": 4, "magnetic_order": "antiferromagnetic"}, "notes_on_the_results": {"notes": ["Those differ slightly, which adds to the error of any difference between the runs, and can by itself fail a check.", "In r²SCAN+U the gap is under 0.3 eV, so the crystal was relaxed again in PBEsol+U, with a U of 4 eV on Ti. These results are for that crystal, and the structure that is given is the one from which it began. The new cell is 0.1% smaller, with the space group Pc, and its gap on the k-mesh is 1.72 eV. Any axes, sites and symmetries in these results are that group's.", "The k-mesh may be coarse for the vibrations. It wasn't refined further, since a small error in their forces would change the static permittivity by under 4%.", "Of the 22.4 that the ions add to the mean permittivity, 3.10 comes from the vibration at 165 cm⁻¹ (kinetic energy 39% O, 32% La, 16% Ti and 13% Ca) and 2.64 from that at 150 cm⁻¹ (55% O, 17% Ca, 15% Ti and 12% La). The lowest vibration that adds 0.1 or more is at 74 cm⁻¹ (86% La), and adds 0.12. The polar vibrations' mean frequency, weighted by what each adds and taken over inverse squares, is 187 cm⁻¹.", "The lowest optical vibration's kinetic energy is 83% La and 11% O, and the highest one's 100% O.", "In PBEsol+U the crystal relaxed again into space group Pc. So the given structure's own values may differ."]}, "run_times": {"this_property": ["PBEsol+U single point (40 atoms, 3×3×3 k-mesh, spin-polarised): 56 s on 16 vCPUs (AMD EPYC).", "PBEsol+U search for the lowest filling of the orbitals, 2 runs (40 atoms, 8 k-points, spin-polarised, light settings): 11 to 13 min each on 4 vCPUs.", "PBEsol+U single point, 4 runs (40 atoms, spin-polarised): from 25 s (3×3×3 k-mesh) to 1.9 min (90 k-points) on 16 vCPUs (AMD EPYC), summing to 3.4 min.", "PBEsol+U relaxation, 2 runs (40 atoms, spin-polarised): 32 s (3×3×3 k-mesh, 2 steps) and 3.6 min (36 k-points, 13 steps) on 16 vCPUs (AMD EPYC).", "PBEsol+U single point with band energies, 2 runs (40 atoms, 90 k-points, spin-polarised): 1.8 min (bands at 45 k-points) and 2.3 min (bands at 89 k-points) on 16 vCPUs (AMD EPYC).", "PBEsol+U DFPT Γ-point phonons, permittivity and Born charges with their ground state (40 atoms, 36 k-points, further k-points of its own for the field's response, spin-polarised): 42 min on 16 vCPUs (AMD EPYC).", "Together these used 16 vCPU-hours."]}}